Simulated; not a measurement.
{"formula": "Ti2Se2S", "space_group": "R-3m", "property": "electric field gradients and quadrupole couplings", "method": {"name": "r²SCAN+rVV10", "program": "dft", "known_error": "In our tests on 74 crystals, 83 quadrupole couplings of various elements lay typically 10% from the measured ones, and within 25% four times in five, though small ones can be far off."}, "notes": ["The gradients are for atoms at rest. Vzz is the tensor's principal value of largest size. A coupling is the size of eQVzz/h, for the isotope's tabulated quadrupole moment Q (Stone, IAEA, INDC(NDS)-0833, 2021)."], "caution": "Some of these results are doubtful; see the notes after them.", "values": {"sites": {"Ti": {"Vzz_1e21_V_per_m2": -1.18, "asymmetry": 0.0, "Vzz_axis": "along c", "isotope": "49Ti", "quadrupole_coupling_size_MHz": 7.04, "highest_NQR_line_MHz": 1.51}, "Se": {"Vzz_1e21_V_per_m2": -3.05, "asymmetry": 0.0}, "S": {"Vzz_1e21_V_per_m2": -1.14, "asymmetry": 0.0, "isotope": "33S", "quadrupole_coupling_size_MHz": 1.91, "highest_NQR_line_MHz": 0.953}}}, "structure": {"cell": {"a": 3.527, "c": 26.632}, "sites": [["Ti", "6c", 0, 0, 0.3852], ["Se", "6c", 0, 0, 0.2237], ["S", "3a", 0, 0, 0]], "relaxed_in": "r²SCAN+rVV10", "starting_structure": "a calculated one from the Alexandria database"}, "ground_state": {"method": "r²SCAN+rVV10", "program": "dft", "energy_above_hull_meV_per_atom": 73, "magnetic_order": "none"}, "notes_on_the_results": {"notes": ["At Se and S, a coarser mesh of k-points may change the gradient by up to a quarter, or by 0.04 × 10²¹ V/m² where it is small."]}, "run_times": {"this_property": ["r²SCAN+rVV10 single point with electric field gradients, 2 runs (5 atoms): 10 s (2,700 k-points) and 14 s (5,488 k-points) on 16 vCPUs (AMD EPYC)."]}}